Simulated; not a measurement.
{"formula": "CePaTe4", "space_group": "Imm2", "property": "band gap", "method": {"name": "HSE06, without phonons or spin–orbit coupling", "program": "dft", "known_error": "In our tests HSE06 left no gap in two magnets that are measured to have one of about 1 eV or more."}, "notes": ["The calculation keeps the crystal's symmetry, so it could miss a gap that needs orbitals or charges to order, or atoms to pair.", "The remaining notes are on the crystal's structure and ground state.", "Few compounds of Pa have been made, so a missing competing phase is likelier than usual.", "r²SCAN leaves the 4f electron of trivalent Ce at the Fermi level, which can make an insulator a metal. A partly filled 4f shell has several states in r²SCAN, and a calculation can end in one that is up to 0.1 eV per atom above the lowest.", "A partly filled 5f shell has several states in r²SCAN, and a calculation can end in one that is up to 0.1 eV per atom above the lowest, with another gap and another ranking of the magnetic orders. In our tests, r²SCAN's volumes for metals with moments on uranium, plutonium or americium ran from 6% too small to 15% too large.", "The ground state's moments on protactinium are the spins alone, without the orbital moments that spin–orbit coupling brings. The real moments on protactinium, and their order, may be quite different, and in many such metals they vanish.", "DFT can miss strong correlation in the 5f bands of protactinium, so the real states at the Fermi level may be quite different.", "r²SCAN+rVV10 can give a metal moments that are too large, or that the real one lacks, and can choose the wrong order."], "caution": "The crystal's structure or ground state is in some doubt; see the notes after the results.", "structure": {"cell": {"a": 4.22, "b": 6.191, "c": 14.406}, "sites": [["Ce", "2a", 0, 0, 0], ["Pa", "2a", 0, 0, 0.2736], ["Te", "2b", 0, 0.5, 0.3361], ["Te", "2b", 0, 0.5, 0.9297], ["Te", "4d", 0, 0.2514, 0.6427]], "relaxed_in": "r²SCAN+rVV10", "starting_structure": "a guess, made by putting other elements into another crystal's structure, and relaxing or resizing it with learned potentials"}, "values": {"band_gap_eV": 0.0}, "ground_state": {"method": "r²SCAN+rVV10", "program": "dft", "energy_above_hull_meV_per_atom": 0, "band_gap_eV": 0.0, "band_gap_with_spin_orbit_eV": 0.0, "magnetic_order": "ferromagnetic", "kind_of_order_is_decided_in_this_method": false}, "notes_on_the_results": {"notes": ["Neither spin has a gap at the Fermi level in HSE06.", "The remaining notes are on the crystal's structure and ground state.", "The magnetic order is undecided, since an order that lay near or below parallel spins in rougher runs has no final run on this structure."]}, "run_times": {"this_property": ["HSE06 single point with band energies, 2 runs (6 atoms, 96 k-points, bands at 8 k-points, spin-polarised): 21 to 24 min each on 16 vCPUs.", "PBEsol+U single point, 4 runs (6 atoms, 15 k-points, spin-polarised): 11 to 63 s each on 4 vCPUs, summing to 2.4 min.", "PBEsol+U search for the lowest filling of the orbitals (6 atoms, 15 k-points, spin-polarised, light settings): 54 s on 4 vCPUs (Intel Xeon).", "Together these used 12 vCPU-hours."]}}